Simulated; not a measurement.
{"formula": "SrPtSn2", "space_group": "P2_1/m", "property": "Bader charges", "method": {"name": "r²SCAN, with Bader's analysis of the density", "program": "our DFT code", "known_error": "In our tests on over 100 crystals, our DFT code's and VASP's mean charges of an element differed by 0.01 e in the median, and by about 0.3 e at most, in perchlorates, where our DFT code's match a calculation with all the electrons."}, "notes": ["Sites are numbered by element in the order of the structure's list, and are given only where an element's atoms differ by 0.05 e or more.", "A Bader charge is not an oxidation state: in a salt it's usually smaller, and in an alloy it also counts how the atoms share the space.", "Our own script averages the atoms' charges, and gives any maximum of the density on a bond between two like atoms of a non-metal or metalloid to those atoms.", "Electrons between the atoms, as in an electride, count as an atom's unless the density has a maximum there.", "The values leave out spin–orbit coupling."], "structure": {"cell": {"a": 4.688, "b": 4.62, "c": 9.971, "beta": 103.41}, "sites": [["Sr", "2e", 0.1127, 0.25, 0.221], ["Pt", "2e", 0.3207, 0.25, 0.6422], ["Sn", "2e", 0.4518, 0.25, 0.9135], ["Sn", "2e", 0.7505, 0.25, 0.4999]], "relaxed_in": "r²SCAN", "starting_structure": "a calculated one from the Open Quantum Materials Database"}, "values": {"mean_charges_e": {"Sr": 1.42, "Pt": -1.45, "Sn": 0.01}, "charges_of_unlike_sites_e": {"Sn1": -0.47, "Sn2": 0.5}, "mean_basin_volumes_Å3": {"Sr": 20.3, "Pt": 28.4, "Sn": 28.2}}, "ground_state": {"method": "r²SCAN", "program": "our DFT code", "energy_above_hull_meV_per_atom": 0, "magnetic_order": "none"}, "notes_on_the_results": {"notes": ["The remaining notes are on the crystal's structure and ground state.", "The crystal's structure is within 0.1 Å of space group Cmcm."]}, "run_times": {"this_property": ["Our DFT code, r²SCAN single point with Bader charges (8 atoms, 420 k-points): 17 s on 16 vCPUs (AMD EPYC)."]}}